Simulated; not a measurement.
{"formula": "Ti6O", "space_group": "Cmmm", "property": "optical response and colour of a metal", "method": {"name": "r²SCAN", "program": "dft", "known_error": "In our tests on 21 metals, its reflectance near 633 nm missed the measured one by 4 percentage points in the median, but by 19 to 28 in copper, TiN and AuAl₂, and in an earlier test by 38 in VN."}, "notes": ["The spectrum is that of independent particles, without local fields or spin–orbit coupling. The free electrons' damping isn't calculated, but taken as 0.1 eV. The transitions between bands are smeared by 0.1 eV, and their lifetimes, which would smooth peaks and dips, are left out.", "A reflectance is a flat surface's at normal incidence, and the colour is that of its mirror reflection in daylight. They and ε are means over polarisations. The film is free-standing and has that mean ε, and the sunlight is AM1.5G. The sphere is far smaller than the wavelength, and a value for a range is a mean over photon energy.", "The lowest plasmon is taken as the first energy at which ε₁ rises through zero with an ε₂ under 2, or under 5 if that zero is sharp. The strongest peak of energy loss can lie far higher. Over 8 eV ε₁ often grazes zero, so the plasmon can be many eV wide, and another zero could have counted. Its energy hasn't been tested against measurement."], "values": {"unscreened_plasma_energy_of_free_electrons_eV": 3.13, "least_unscreened_plasma_energy_over_polarisations_eV": 1.86, "polarisation_of_plasmon_and_onset": "along a", "lowest_plasmon_eV": 14.67, "interband_onset_eV": null, "reflectance_percent": {"450 nm": 56, "550 nm": 59, "633 nm": 58, "650 nm": 58}, "permittivity_at_633_nm": {"ε1": 4.3, "ε2": 30}, "interband_ε2": {"0.5 eV": 50, "0.75 eV": 38, "1 eV": 34, "1.25 eV": 30, "1.5 eV": 29, "2 eV": 30, "3 eV": 16, "5 eV": 7.1}, "colour_CIELAB": {"L*": 81, "a*": -1, "b*": 2, "C*": 3}, "sunlight_absorbed_by_an_opaque_piece_percent": 41, "daylight_through_a_10_nm_film_percent": 16, "width_of_hyperbolic_range_eV": 0.0, "absorption_of_a_small_sphere_in_water_um2_per_um3": {"400 to 700 nm": 12, "700 to 1350 nm": 4.0}, "mean_interband_ε2_from_800_to_2500_nm": 35}, "structure": {"cell": {"a": 4.456, "b": 8.171, "c": 5.747}, "sites": [["Ti", "2a", 0, 0, 0], ["Ti", "2d", 0, 0, 0.5], ["Ti", "8n", 0, 0.3256, 0.2534], ["O", "2b", 0.5, 0, 0]], "relaxed_in": "r²SCAN", "starting_structure": "a calculated one from the Open Quantum Materials Database"}, "ground_state": {"method": "r²SCAN", "program": "dft", "energy_above_hull_meV_per_atom": 22, "magnetic_order": "none"}, "notes_on_the_results": {"notes": ["The free electrons' plasma energy is 3.13 eV (3.8 along a, 3.3 along b and 1.9 along c). The plasmon is given for light polarised along a, where the crystal conducts best. That polarisation's ε₁ first rises through zero at 0.85 eV, but with an ε₂ of 38 that is too damped to count as a plasmon. The lowest zero that is sharp, or has little loss, is the plasmon at 14.67 eV. By axis, the lowest plasmons are: none under 8 eV (a zero at 0.85 eV is too damped) along a, 7.83 eV (a zero at 1.13 eV is too damped) along b and none under 8 eV (a zero at 0.28 eV is too damped) along c.", "For light polarised along a, the ε₂ of the transitions between bands is already over 1 at 0.3 eV, the lowest energy that is looked at, so no onset is given. A clear window, in which it stays under 1 just above the plasmon, is looked for only where the plasmon lies under 5 eV.", "At 633 nm, by axis, ε is 7.3 + 33i along a, −1.8 + 24i along b and 7.3 + 33i along c.", "The absorption of a small sphere of it in water has no strong, clear peak between 0.5 and 5 eV, but rises to 68 μm² per μm³ by 5 eV. The sphere's plasmon needs ε₁ near −3.5 and a small ε₂.", "From 0.3 eV, the lowest energy that is looked at, to 1.12 eV, ε₁ is negative for one polarisation and positive for another, and that is the widest of several such stretches. But to count as hyperbolic it has to be larger in size than ε₂ in both, and no such range is 0.05 eV wide. Within that stretch it comes nearest at 0.54 eV, where ε is −32 + 57i along a, −18 + 69i along b and 19 + 35i along c.", "The remaining notes are on the crystal's structure and ground state.", "The crystal lies 22 meV per atom above another structure of this formula, a measured one (COD 1529015) in space group P-31c."]}, "run_times": {"this_property": ["r²SCAN single point with independent-particle optics (7 atoms, 576 k-points, 288-point k-mesh for the optics, 104 bands, k·p interpolation between the k-points): 83 s on 4 vCPUs (AMD EPYC)."]}}